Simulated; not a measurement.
{"title": "the first reaction of Cl₂ near the Ge–Ge back bond of (*Ge)GeF₃, on Ge(100)-(2×1), with one F on each dimer atom (after 2 F₂)", "sort": "an etchant's first reaction at a bond", "process": "chemical etching, by neutral molecules or atoms in a vacuum, with no ions, light or solvent", "equation": "the surface + Cl₂(g) → Cl (on a further Ge46 and a further Ge53) + Cl (on the site's own Ge49), with the surface's Ge46–Ge53 parted", "notation": "A star marks an atom that is bound to the rest of the solid, a dot a dangling bond, and (g) one molecule or atom in the gas.", "surface": "Ge(100)-(2×1), with one F on each dimer atom. It was made from the H-ended face, with F in place of each H. The surface had already been through (*Ge)₂(*GeF)GeF + F₂(g) → (*Ge)₂GeF₂ + *GeF₂. Then came (*Ge)₂GeF₂ + F₂(g) → (*Ge)GeF₃ + *GeF. Each earlier step gave the lowest such product that a search found, whatever its barrier. F84 also leans on Ge49, at 2.2 Å, which the site's formula leaves out.", "molecules": ["Cl₂, chlorine"], "method": {"slab": "The slab was cut from the bulk crystal, with 7 atomic layers and an H-capped back. The lowest 2 layers and their H are held. For this record DFT relaxed all but the 32 held atoms of the slab's 84 (Ge₅₆H₁₆F₁₂), in a periodic cell of 11.31 by 11.31 Å at 90° (1.28 nm²) that is 27.5 Å high. The cell's sides and the held atoms' places were set beforehand, with our DFT code, another plane-wave PAW code.", "dft": "Plane-wave PAW DFT in VASP 6.6.1, with a cutoff of 500 eV, a 2×2 mesh of k-points shifted from Γ by 0.5 and 0.5 of a step, Gaussian smearing of 0.01 eV and a dipole correction. Each gas is one molecule in a box, at the same cutoff. The PAW datasets are VASP's Cl_h, F_GW_new, Ge_GW, Ge_d and H_GW, whose projectors are applied in real space on slabs. Of an element's two, the one with the d shell as valence is for its atoms in the bonds that the search named, those that leave, those bound to N, O or F before the step, and a gas's. Structures were converged on r²SCAN+rVV10's own forces, to 0.045 eV/Å unless a doubt says otherwise, by our optimiser, in which a learned potential only chooses the next point. Each energy is then a single point from a fresh start, with its total moment held at a whole number. Where a closed shell on a slab had orbitals that polarise easily, or a narrow gap, a start with opposed moments was tried too, and a triplet if that won, if the gap was narrow or, in r²SCAN+rVV10, if one atom had filled and empty levels close together. A molecule with a small gap was tried at other total moments. Other methods began from r²SCAN+rVV10's moments, and on a slab kept an open shell's total. The lowest state is given, and that search can miss a lower one. The values in HSE06-D3(BJ), rev-vdW-DF2 and RPBE are such single points on r²SCAN+rVV10's structures, and not those methods' own minima or saddles. RPBE has no dispersion term, so can put a state that dispersion binds, as it does a large adsorbed molecule, far too high. The values on a finer k-mesh are single points on the same structures. Short launches in RPBE start each run, seed its spins, and print the charges of r²SCAN+rVV10's orbitals, which they then hold still. Their energies and forces, of which VASP can warn, aren't used. HSE06's exact exchange is on VASP's coarser grid (PRECFOCK = Fast), which by an estimate puts about 1% of such cases off by 0.02 to 0.05 eV, or over 10% of a small value.", "search": "Paths were searched with the potential PET-MAD (PET-MAD-S 1.6, learned from r²SCAN without spin), with D3(BJ) added. From 3 choices of reacting atoms it relaxed 95 poses with the bonds half made, tried to climb from 16 of them to saddles, and drove the bonds from 10 other starts, and found 11 paths, repeats included. The choices were of these sorts: end on; side on. 3 of the lowest paths were then tried in DFT. The record gives one that runs downhill from the gas if there is one, and otherwise the lowest, preferring those without side reactions. Each saddle has a negative curvature in DFT, and was followed down on both sides. A lower path, or another reaction altogether, may exist. Any barrier between the gas and the path's start wasn't searched for in DFT. Beside those counts, a second search from 37 new starts, with another learned potential, offered DFT no further path. Paths that begin after some other reaction were refused.", "zero_point_terms": "They are harmonic, from the vibrations of 11 atoms at and around the reacting bonds, with all the others held. DFT's are from central differences of 0.03 Å, which soften the turning of an X–H, so that a free H₂'s or HF's reads up to about 200i cm⁻¹. "}, "known_errors": ["Where 17 saddles from the same search were set against experiments, mostly for small molecules on silicon and metals, r²SCAN+rVV10's energy from the gas was off by 0.38 eV on average (70% of their mean size), and too low in 16. Against seven measured activation energies of eliminations from silanes, halodisilanes and germanes in the gas, r²SCAN+rVV10 with zero-point terms was off by 0.18 eV on average (8%), and missed our mark on the changes between like reactions (0.28 eV off, or about 100% of their mean size). On those molecules ωB97M-V (7%) and CCSD(T) (5%) met our marks. The highest step of one atom's removal didn't predict the measured activation energies of eight whole etches of Si and SiO₂, and missed our mark. Three of those, all by halogens or their atoms, had a stage for which no path to a stable product was found, and the other five were off by 0.8 eV on average (about 80%). These checks, and any counts of repeated searches, are from calculations in our DFT code, another code. The quickest 26 of 28 steps that were searched afresh in both codes had the same sort of outcome, though in one a search found only a part of the path. Their r²SCAN+rVV10 barriers and other energies differed by a mean 0.018 eV (under 2%), and by at most 0.05 eV but for two reaction energies (0.13 and 0.28 eV), whose searches probably found different products. The other 2 weren't compared.", "In a random 44 steps with a whole barrier, a harder search from another seed moved that by a mean 0.04 eV (3%), and lowered no highest saddle by over 0.05 eV, but in two it found only a barrier 0.3 or 0.5 eV (5 or 48%) higher. Of eight with a partial or stray path, it lowered one by 1.05 eV (75% of those barriers' mean). Of 11 with no barrier, it gave a saddle in one. ", "Energies are electronic ones, extrapolated to no smearing, with no zero-point, thermal or entropy terms and no spin–orbit coupling. They hold for this slab and coverage, and the slab's size wasn't varied for this case.", "A surface that earlier steps prepared may not be in its lowest form. ", "Only this bond was searched, so the etchant may react more easily at another. "], "doubts": ["Some of these results are doubtful; see the notes after them."], "reacting_bonds": {"mechanism_searched": "A search for the cleavage of just this bond found no path from the whole etchant and surface. So this one asked only for one Cl–Cl bond's parting beside it, and the equation tells what followed.", "how_the_search_began": "side on", "bonds_to_break": ["Cl85–Cl86"], "pairs_that_the_search_drew_together": ["Ge49–Cl85", "Ge41–Cl86"], "bonds_free_to_break_or_stay": ["Ge49–Ge41"]}, "outcome": "One saddle was found on the path.", "values": [{"quantity": "barrier", "definition": "The energy of the saddle less that of the path's start.", "eV": {"r²SCAN+rVV10": 0.26, "HSE06-D3(BJ)": 0.53, "rev-vdW-DF2": 0.11, "RPBE": 0.38, "r²SCAN+rVV10 on a finer k-mesh": 0.26}, "agreement": "The slab's 3 methods with dispersion span 0.42 eV, or 162% of r²SCAN+rVV10's value.", "zero_point_term_to_add_eV": {"r²SCAN+rVV10": -0.01}}, {"quantity": "saddle's energy from the gas", "definition": "The energy of the saddle less that of the reactants apart. It's negative where the saddle lies below the gas's level.", "eV": {"r²SCAN+rVV10": 0.0, "HSE06-D3(BJ)": 0.35, "rev-vdW-DF2": -0.08, "RPBE": 0.92, "r²SCAN+rVV10 on a finer k-mesh": 0.01}, "agreement": "The slab's 3 methods with dispersion disagree on the sign, and span 0.43 eV.", "zero_point_term_to_add_eV": {"r²SCAN+rVV10": 0.0}}, {"quantity": "reverse barrier", "definition": "The energy of the saddle less that of the path's end.", "eV": {"r²SCAN+rVV10": 1.52, "HSE06-D3(BJ)": 1.55, "rev-vdW-DF2": 1.26, "RPBE": 1.25, "r²SCAN+rVV10 on a finer k-mesh": 1.51}, "agreement": "The slab's 3 methods with dispersion span 0.29 eV, or 19% of r²SCAN+rVV10's value.", "zero_point_term_to_add_eV": {"r²SCAN+rVV10": -0.02}}, {"quantity": "largest rise", "definition": "Each method's own largest rise from one state to a later one, between the reactants and the products, among the states that it calculated. In r²SCAN+rVV10 it's from the path's start to the saddle.", "eV": {"r²SCAN+rVV10": 0.26, "HSE06-D3(BJ)": 0.53, "rev-vdW-DF2": 0.11, "RPBE": 0.92, "r²SCAN+rVV10 on a finer k-mesh": 0.26}, "agreement": "The slab's 3 methods with dispersion span 0.42 eV, or 162% of r²SCAN+rVV10's value.", "zero_point_term_to_add_eV": {"r²SCAN+rVV10": -0.01}}, {"quantity": "adsorption energy", "definition": "The energy of the path's start less that of the reactants apart. It's negative where the gas binds, before it reacts. Only places near the reacting sites were searched.", "eV": {"r²SCAN+rVV10": -0.26, "HSE06-D3(BJ)": -0.18, "rev-vdW-DF2": -0.19, "RPBE": 0.53, "r²SCAN+rVV10 on a finer k-mesh": -0.26}, "agreement": "The slab's 3 methods with dispersion agree on the sign, and span 0.08 eV, or 31% of r²SCAN+rVV10's value. RPBE, without dispersion, has the opposite sign to r²SCAN+rVV10.", "zero_point_term_to_add_eV": {"r²SCAN+rVV10": 0.02}}, {"quantity": "reaction energy", "definition": "The energy of the path's end less that of the reactants apart. It's negative where the step releases energy. The product is the minimum in which this path ends, and may not be the lowest.", "eV": {"r²SCAN+rVV10": -1.52, "HSE06-D3(BJ)": -1.2, "rev-vdW-DF2": -1.34, "RPBE": -0.34, "r²SCAN+rVV10 on a finer k-mesh": -1.51}, "agreement": "The slab's 3 methods with dispersion agree on the sign, and span 0.32 eV, or 21% of r²SCAN+rVV10's value. RPBE, without dispersion, has the same sign as r²SCAN+rVV10.", "zero_point_term_to_add_eV": {"r²SCAN+rVV10": 0.02}}], "rate_constants": {"about": "log₁₀ of rates in s⁻¹ over one saddle at one site, by harmonic transition-state theory. Each takes its method's energies, and r²SCAN+rVV10's quantum vibrations of the atoms that the zero-point terms cover, with those under 50 cm⁻¹ raised to that. The spread is that of the methods with dispersion. It isn't the whole error, since tunnelling, other paths, anharmonic motion and the other atoms' entropy are left out. None is given where a barrier is too low for the theory, or from a molecule that the method binds by under 3kT. They haven't been checked against measurements, and aren't rates of growth or etching.", "tables": [{"of": "From the gas over the saddle. It's for a free site and an ideal gas at 1 Torr, and holds while adsorbed molecules mostly desorb again. None is given where they would mostly fill the site. ", "rates": [{"celsius": 25, "log10_per_second": {"r²SCAN+rVV10": 1.3, "HSE06-D3(BJ)": -4.6, "rev-vdW-DF2": 2.6, "RPBE": -14.1}, "spread_in_decades": 7.2}, {"celsius": 250, "log10_per_second": {"r²SCAN+rVV10": 1.6, "HSE06-D3(BJ)": -1.7, "rev-vdW-DF2": 2.4, "RPBE": -7.2}, "spread_in_decades": 4.1}, {"celsius": 600, "log10_per_second": {"r²SCAN+rVV10": 1.9, "HSE06-D3(BJ)": -0.1, "rev-vdW-DF2": 2.4, "RPBE": -3.4}, "spread_in_decades": 2.5}]}, {"of": "From the path's start over the saddle. The molecule can desorb instead, so this doesn't rank gases by how readily they react. ", "rates": [{"celsius": 25, "log10_per_second": {"r²SCAN+rVV10": 7.5, "HSE06-D3(BJ)": 2.9, "rev-vdW-DF2": 10.1, "RPBE": null}, "spread_in_decades": 7.2}, {"celsius": 250, "log10_per_second": {"r²SCAN+rVV10": 9.3, "HSE06-D3(BJ)": 6.7, "rev-vdW-DF2": 10.8, "RPBE": null}, "spread_in_decades": 4.1}, {"celsius": 600, "log10_per_second": {"r²SCAN+rVV10": 10.3, "HSE06-D3(BJ)": null, "rev-vdW-DF2": null, "RPBE": null}}]}, {"of": "Backwards from the path's end over the saddle. ", "rates": [{"celsius": 25, "log10_per_second": {"r²SCAN+rVV10": -12.9, "HSE06-D3(BJ)": -13.4, "rev-vdW-DF2": -8.5, "RPBE": -8.4}, "spread_in_decades": 4.9}, {"celsius": 250, "log10_per_second": {"r²SCAN+rVV10": -1.8, "HSE06-D3(BJ)": -2.1, "rev-vdW-DF2": 0.6, "RPBE": 0.7}, "spread_in_decades": 2.7}, {"celsius": 600, "log10_per_second": {"r²SCAN+rVV10": 4.0, "HSE06-D3(BJ)": 3.8, "rev-vdW-DF2": 5.5, "RPBE": 5.5}, "spread_in_decades": 1.7}]}]}, "states": {"about": "All of these are r²SCAN+rVV10's, unless a key names another method. An atom's number is its place in the cell, and a bonded neighbour is any atom within about 1.3 times the sum of the covalent radii, which at a saddle can be a mere contact. Energies count from the surface before the step, with any arriving gas far away. An imaginary wavenumber is from DFT's curvature along a direction that the optimiser's model gave, so its size is roughly a lower limit. A slab's gap and edges are those of the whole thin slab at its k-points, surface states and underside included, so they aren't the material's own. Those points omit Γ, so they can overstate even the slab's gap, and serve only to compare states. Where a molecule has no bound empty level, its LUMO is a state of its box. The dipole is the whole cell's, and is positive where its positive end is on top. Bader's charges are left out where their basins were doubtful, and on a slab with covalent bonds between like atoms, where their signs can mislead. Hirshfeld's are on another scale, and are usually several times smaller. ", "in_order": [{"state": "the surface before the step", "is": "a minimum", "lengths_Å": {"Ge49–Ge41": 2.43}, "bonded_neighbours_Å": {"Ge41": "Ge49 2.43, Ge56 2.44, Ge36 2.45, Ge33 2.46", "Ge49": "F73 1.70, F81 1.77, F83 1.78, F84 2.22, Ge41 2.43"}, "hirshfeld_charges_e": {"Ge41": 0.01, "Ge49": 0.5}, "gap_eV": {"r²SCAN+rVV10": 1.44, "HSE06-D3(BJ)": 1.82}, "band_edges_from_the_vacuum_eV": {"r²SCAN+rVV10": {"highest_filled": -7.5, "lowest_empty": -6.06}, "HSE06-D3(BJ)": {"highest_filled": -7.82, "lowest_empty": -5.99}}, "dipole_e_Å": -1.9}, {"state": "the arriving gas", "is": "a molecule of Cl₂", "lengths_Å": {"Cl85–Cl86": 1.99}, "bonded_neighbours_Å": {"Cl85": "Cl86 1.99", "Cl86": "Cl85 1.99"}, "hirshfeld_charges_e": {"Cl85": 0.0, "Cl86": 0.0}, "homo_lumo_gap_eV": {"r²SCAN+rVV10": 3.5, "HSE06-D3(BJ)": 4.8}}, {"state": "the path's start", "is": "a minimum", "energy_eV": -0.26, "lengths_Å": {"Cl85–Cl86": 1.99, "Ge49–Cl85": 4.19, "Ge41–Cl86": 3.35, "Ge49–Ge41": 2.43}, "bonded_neighbours_Å": {"Ge41": "Ge49 2.43, Ge56 2.45, Ge36 2.46, Ge33 2.48", "Ge49": "F73 1.70, F81 1.77, F83 1.79, F84 2.22, Ge41 2.43", "Cl85": "Cl86 1.99", "Cl86": "Cl85 1.99"}, "hirshfeld_charges_e": {"Ge41": 0.0, "Ge49": 0.47, "Cl85": 0.08, "Cl86": 0.07}, "gap_eV": {"r²SCAN+rVV10": 1.41, "HSE06-D3(BJ)": 1.81}, "dipole_e_Å": -1.68}, {"state": "the saddle", "is": "a saddle", "energy_eV": 0.0, "lengths_Å": {"Cl85–Cl86": 2.2, "Ge49–Cl85": 2.64, "Ge41–Cl86": 3.3, "Ge49–Ge41": 2.47}, "bonded_neighbours_Å": {"Ge41": "Ge56 2.44, Ge49 2.47, Ge33 2.48, Ge36 2.49", "Ge49": "F73 1.72, F81 1.77, F83 1.84, F84 2.28, Ge41 2.47, Cl85 2.64", "Cl85": "Cl86 2.20, Ge49 2.64", "Cl86": "Cl85 2.20, Ge46 2.62"}, "hirshfeld_charges_e": {"Ge41": 0.02, "Ge49": 0.44, "Cl85": 0.06, "Cl86": 0.04}, "gap_eV": {"r²SCAN+rVV10": 0.66, "HSE06-D3(BJ)": 1.06}, "dipole_e_Å": -1.81, "other_bonds_since_the_reactants": "Ge46–Cl86 formed"}, {"state": "the path's end", "is": "a minimum", "energy_eV": -1.52, "lengths_Å": {"Cl85–Cl86": 3.36, "Ge49–Cl85": 2.18, "Ge41–Cl86": 4.27, "Ge49–Ge41": 2.5}, "bonded_neighbours_Å": {"Ge41": "Ge56 2.44, Ge36 2.46, Ge33 2.46, Ge49 2.50", "Ge49": "F73 1.74, F81 1.77, F83 1.94, F84 2.24, Cl85 2.18, Ge41 2.50", "Cl85": "Ge49 2.18", "Cl86": "Ge53 2.30, Ge46 2.39"}, "hirshfeld_charges_e": {"Ge41": 0.0, "Ge49": 0.45, "Cl85": -0.13, "Cl86": 0.04}, "gap_eV": {"r²SCAN+rVV10": 1.4, "HSE06-D3(BJ)": 1.79}, "dipole_e_Å": -1.96, "other_bonds_since_the_reactants": "Ge46–Cl86 and Ge53–Cl86 formed, and Ge46–Ge53 parted"}]}, "structures": {"about": "Positions in Å of the reacting groups and the atoms that hold them, with the vacuum along +z. The minima and saddles are r²SCAN+rVV10's. The slab is periodic in its plane, so two bonded atoms may be printed a cell apart.", "the path's start": "Ge33 2.83 5.66 12.75; Ge36 5.69 2.83 12.58; Ge41 4.18 4.07 14.09; Ge46 1.33 7.12 14.08; Ge49 5.63 4.71 15.94; Ge53 -0.58 6.19 15.30; Ge56 3.28 2.14 15.29; F73 5.61 5.67 17.35; F81 5.74 3.09 16.64; F83 7.34 4.78 15.45; F84 5.73 6.66 14.90; Cl85 2.49 5.38 18.63; Cl86 2.61 5.54 16.66", "the saddle": "Ge33 2.84 5.66 12.74; Ge36 5.66 2.87 12.63; Ge41 4.17 4.14 14.17; Ge46 1.39 7.11 14.13; Ge49 5.65 4.70 16.07; Ge53 -0.65 6.17 15.36; Ge56 3.25 2.17 15.28; F73 6.47 5.64 17.25; F81 5.75 3.05 16.70; F83 7.20 4.52 15.08; F84 5.73 6.66 14.91; Cl85 3.68 5.18 17.75; Cl86 2.20 5.78 16.24", "the path's end": "Ge33 2.94 5.59 12.71; Ge36 5.63 2.84 12.59; Ge41 4.34 4.20 14.18; Ge46 1.64 7.26 13.93; Ge49 5.69 4.89 16.16; Ge53 -1.32 5.96 15.79; Ge56 3.29 2.30 15.30; F73 6.95 5.75 17.02; F81 5.74 3.23 16.76; F83 7.16 4.47 14.97; F84 5.73 6.74 14.90; Cl85 4.03 5.74 17.28; Cl86 0.97 6.16 15.94"}, "notes_on_the_results": {"doubts": ["By the path's end, Ge46–Ge53 parted too. The search didn't ask for that, and the energies include it."]}, "run_times": ["r²SCAN+rVV10 relaxation in VASP, with the learned potential PET-MAD choosing the steps (80 atoms): 1,267 s on 16 vCPUs (AMD EPYC).", "r²SCAN+rVV10 single point in VASP, after a rough start in RPBE, 25 runs (80 to 86 atoms): 307 to 3,938 s each on 32 vCPUs (AMD EPYC, Intel Xeon).", "search for the lowest product with the learned potential PET-MAD and D3(BJ), 3 runs (82 to 86 atoms): 169 to 358 s each on 16 vCPUs (AMD EPYC).", "r²SCAN+rVV10 relaxation in VASP, with the learned potential PET-MAD choosing the steps, 15 runs (80 to 86 atoms): 501 to 1,867 s each on 32 vCPUs (AMD EPYC, Intel Xeon).", "r²SCAN+rVV10 relaxation of a molecule in VASP, with the learned potential PET-MAD choosing the steps, 4 runs (2 to 5 atoms): 92 to 235 s each on 8 vCPUs (AMD EPYC).", "r²SCAN+rVV10 single point of a molecule in VASP, after a rough start in RPBE, 6 runs (2 to 5 atoms): 83 to 167 s each on 8 vCPUs (AMD EPYC, Intel Xeon).", "relaxations with the learned potential PET-MAD and D3(BJ) (84 atoms): 218 s on 8 vCPUs (AMD EPYC).", "search for the step's paths with the learned potential PET-MAD and D3(BJ), 2 runs (86 atoms): 1,174 to 1,726 s each on 16 vCPUs (AMD EPYC, Intel Xeon).", "starts for a second search with the learned potential PET-MAD and D3(BJ), 2 runs (86 atoms): 213 to 224 s each on 8 vCPUs (AMD EPYC).", "searches for saddles and their ends with a learned potential, and not DFT, 2 runs (86 atoms): 56 to 144 s each on one shared H100.", "r²SCAN+rVV10 search for saddles and their ends in VASP, with the learned potential PET-MAD choosing the steps, 2 runs (86 atoms): 10,172 to 46,019 s each on 32 vCPUs (AMD EPYC, Intel Xeon).", "first guesses at the step's saddles with the learned potential PET-MAD and D3(BJ) (86 atoms): 187 s on 16 vCPUs (Intel Xeon).", "relaxations with a learned potential, and not DFT (81 atoms): 12 s on one shared H100.", "checks of the proposed structures with the learned potential PET-MAD and D3(BJ) (86 atoms): 47 s on 8 vCPUs (Intel Xeon).", "rev-vdW-DF2 single point of a molecule in VASP, after a rough start in RPBE, 2 runs (2 to 5 atoms): 53 to 137 s each on 8 vCPUs (AMD EPYC).", "RPBE single point of a molecule in VASP, after a rough start in RPBE, 2 runs (2 to 5 atoms): 35 to 50 s each on 8 vCPUs (AMD EPYC, Intel Xeon).", "HSE06-D3(BJ) single point of a molecule in VASP, after a rough start in RPBE, 2 runs (2 to 5 atoms): 31 to 45 s each on 8 vCPUs (AMD EPYC).", "rev-vdW-DF2 single point in VASP, after a rough start in RPBE, 6 runs (81 to 86 atoms): 263 to 1,048 s each on 16 vCPUs (AMD EPYC).", "RPBE single point in VASP, after a rough start in RPBE, 6 runs (81 to 86 atoms): 233 to 549 s each on 16 vCPUs (AMD EPYC, Intel Xeon).", "HSE06-D3(BJ) single point in VASP, after a rough start in RPBE, 6 runs (81 to 86 atoms): 1,516 to 7,301 s each on 32 vCPUs (AMD EPYC, Intel Xeon).", "r²SCAN+rVV10 force constants by finite differences in VASP, 6 runs (81 to 86 atoms): 5,348 to 9,958 s each on 32 vCPUs (AMD EPYC, Intel Xeon).", "r²SCAN+rVV10 force constants by finite differences in VASP, 2 runs (2 to 5 atoms): 271 to 1,342 s each on 8 vCPUs (AMD EPYC, Intel Xeon).", "search for open lines to the bond with the learned potential PET-MAD and D3(BJ) (86 atoms): 600 s on 16 vCPUs (AMD EPYC).", "r²SCAN+rVV10 search for a direct attack in VASP, with the learned potential PET-MAD choosing the steps (86 atoms): 5,088 s on 32 vCPUs (AMD EPYC)."]}